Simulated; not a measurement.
{"formula": "Rh2SnBi", "space_group": "Pmc2_1", "property": "Bader charges", "method": {"name": "r²SCAN, with Bader's analysis of the density", "program": "our DFT code", "known_error": "In our tests on over 100 crystals, our DFT code's and VASP's mean charges of an element differed by 0.01 e in the median, and by about 0.3 e at most, in perchlorates, where our DFT code's match a calculation with all the electrons."}, "notes": ["Sites are numbered by element in the order of the structure's list, and are given only where an element's atoms differ by 0.05 e or more.", "A Bader charge is not an oxidation state: in a salt it's usually smaller, and in an alloy it also counts how the atoms share the space.", "Our own script averages the atoms' charges, and gives any maximum of the density on a bond between two like atoms of a non-metal or metalloid to those atoms.", "Electrons between the atoms, as in an electride, count as an atom's unless the density has a maximum there.", "The values leave out spin–orbit coupling."], "values": {"mean_charges_e": {"Rh": -0.55, "Sn": 0.64, "Bi": 0.46}, "charges_of_unlike_sites_e": {"Rh1": -0.51, "Rh2": -0.59}, "mean_basin_volumes_Å3": {"Rh": 18.9, "Sn": 18.9, "Bi": 21.5}}, "structure": {"cell": {"a": 3.97, "b": 6.698, "c": 5.887}, "sites": [["Rh", "2a", 0, 0.0473, 0], ["Rh", "2b", 0.5, 0.4603, 0.0091], ["Sn", "2a", 0, 0.3423, 0.2957], ["Bi", "2b", 0.5, 0.1645, 0.7027]], "relaxed_in": "r²SCAN", "starting_structure": "a calculated one from the Open Quantum Materials Database"}, "ground_state": {"method": "r²SCAN", "program": "our DFT code", "energy_above_hull_meV_per_atom": 0, "magnetic_order": "none"}, "run_times": {"this_property": ["Our DFT code, r²SCAN single point with Bader charges (8 atoms, 540 k-points): 62 s on 4 vCPUs (Intel Xeon)."]}}